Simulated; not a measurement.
{"formula": "CaMoSiO5", "space_group": "C2/c", "property": "surface energy and band edges", "of": {"face": "(1 1 0)", "termination": "O, with CaSiO at 1.44 Å beneath it as cut"}, "method": {"name": "r²SCAN+U (U = 2.7 eV on Mo) on a slab", "program": "dft", "known_error": "Magnets with a gap are untested, and on ten faces of other crystals ionisation energies were on average 0.8 eV too low in r²SCAN and 0.4 eV off in HSE06, and up to 1.7 and 1.1 too low. No slab in those tests had a U."}, "notes": ["The slab was started in the crystal's magnetic order, and no other was tried at the face.", "The band edges are the crystal's own, and leave out the face's states in the gap.", "The moments are sizes, for each element's outermost atoms, however deep those lie. Each is within a sphere whose radius is about 0.4 of its atom's shortest bond, so a change in that bond at the face changes the value by that alone.", "The cut isn't flat, but goes round some atoms.", "The cut breaks 15.5 Ca–O (2.42 to 2.43 Å) and 5.2 Mo–O (2.05 Å) bonds per nm², for the two new faces together.", "The slab is bare and stoichiometric. A learned potential (PET-OMat) chose its cut and starting positions, from which r²SCAN+U relaxed it, with its middle held. A reconstruction may have been missed.", "The remaining notes are on the crystal's structure and ground state.", "The gap in r²SCAN+U may be too narrow, but a U on Mo or W can also open a gap in a crystal that is really a metal.", "r²SCAN+U can choose the wrong magnetic order, or give one to a crystal that really has none."], "caution": "Some of these results are doubtful; see the notes after them.", "values": {"surface_energy_J_per_m2": 1.32, "ionisation_energy_eV": 6.24, "electron_affinity_eV": 5.31, "gap_at_face_eV": 0.64, "filled_surface_states_above_valence_top_eV": 0.28, "tensile_surface_stress_averaged_over_directions_N_per_m": 1.6, "outer_atoms_move_out_from_slab_middle_A": {"O": -0.37}, "moment_within_spheres_of_topmost_atoms_μB": {"Mo": 1.02}, "their_moment_within_spheres_in_the_crystal_μB": {"Mo": 1.08}}, "structure": {"cell": {"a": 6.664, "b": 8.866, "c": 7.207, "beta": 114.07}, "sites": [["Ca", "4e", 0, 0.3335, 0.25], ["Mo", "4a", 0, 0, 0], ["Si", "4e", 0, 0.681, 0.25], ["O", "4e", 0, 0.0755, 0.25], ["O", "8f", 0.109, 0.2167, 0.6261], ["O", "8f", 0.1786, 0.4346, 0.9099]], "relaxed_in": "r²SCAN+U (U = 2.7 eV on Mo)", "starting_structure": "a calculated one from the Alexandria database", "slab": {"atoms": 128, "thickness_A": 20.1, "surface_cell": {"a": 7.21, "b": 11.09, "gamma": 75.8}}}, "ground_state": {"method": "r²SCAN+U", "program": "dft", "energy_above_hull_meV_per_atom": 18, "magnetic_order": "antiferromagnetic"}, "notes_on_the_results": {"notes": ["The surface energy isn't converged with thickness, or else the two slabs' spins or orbitals are in different states: a thinner slab gives 1.51 J/m².", "A calculation of the band edges in HSE06 failed.", "In the slab's middle, the orbitals that have a U started from the crystal's own filling. Near its faces they went on from a thinner slab's, which had started from that too. The free atoms were slightly shaken. Some or all of the outer Mo ions ended in another filling than the crystal's. The outer ions' other fillings weren't searched, and one may lie lower."]}, "run_times": {"this_property": ["The learned potential PET-OMat, first guess at the structure, which DFT may not use (32 atoms): 9 s on 4 vCPUs (AMD EPYC).", "The learned potential PET-OMat, screening and relaxations of candidate slabs, 4 runs: from 3.8 min (at most 96 atoms, 1 face) to 9.7 min (at most 200 atoms, 4 faces) on 16 vCPUs (AMD EPYC), summing to 27 min.", "r²SCAN+U relaxation in a fixed cell, 8 runs (spin-polarised): from 2.9 min (32 atoms, 84 k-points, 7 steps) to 22 min (96 atoms, 6 k-points, cell with vacuum, 22 steps) on 16 vCPUs (Intel Xeon), summing to 82 min.", "r²SCAN+U single point, 10 runs (spin-polarised): from 28 s (32 atoms, 84 k-points) to 7.4 min (96 atoms, 12 k-points, cell with vacuum) on 16 vCPUs (Intel Xeon), summing to 32 min.", "r²SCAN+U single point with band energies, 4 runs (spin-polarised): from 19 s (32 atoms, 24 k-points, bands at 1 k-point) to 21 min (128 atoms, 12 k-points, bands at 17 k-points, cell with vacuum) on 16 vCPUs (Intel Xeon), summing to 30 min.", "HSE06 single point with band energies, 2 runs (32 atoms, 24 k-points, bands at 5 k-points, spin-polarised): 81 s to 1.9 min each on 16 vCPUs (Intel Xeon).", "PBEsol+U single point, 2 runs (32 atoms, 8 k-points, spin-polarised): 16 to 17 s each on 4 vCPUs (AMD EPYC).", "PBEsol+U search for the lowest filling of the orbitals (32 atoms, 8 k-points, spin-polarised, light settings): 1.8 min on 4 vCPUs (AMD EPYC).", "HSE06 single point (64 atoms, 6 k-points, spin-polarised, cell with vacuum): 2.3 h on 16 vCPUs (Intel Xeon).", "HSE06 single point, unfinished (96 atoms, 6 k-points, spin-polarised, cell with vacuum): 5.0 h on 32 vCPUs (Intel Xeon).", "Together these used 243 vCPU-hours.", "These runs were for 3 cuts of its faces together."]}}